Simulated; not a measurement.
{"formula": "KTcO4", "space_group": "I4_1/a", "property": "point defect", "of": {"defect": "F on O's site"}, "method": {"name": "HSE06 supercell at one k-point, with the atoms held where r²SCAN left them after a search in PBEsol, and corrected for its size", "program": "VASP 6.6.1, with our DFT code for the band gap and the permittivities, and pydefect 0.10.1 for the correction"}, "notes": ["Charges from +1 to −1 were calculated, in a supercell of 60 atoms whose images lie 10.9 Å apart. There, at one mean-value k-point, away from Γ, VASP relaxed ten defect structures with PBEsol, and then, with r²SCAN, the best at each charge that the defect held. A relaxation stops, often at its first step in the second functional, once it is predicted to gain under 4 meV more in the first or 8 meV in the second, and that gain is counted. One that runs out of steps may have up to 50 meV left. The size correction (after Kumagai and Oba) uses a static permittivity of 4.8 to 5.6 by axis.", "Only the nearest neighbours are listed, so longer bonds may be left out.", "The remaining notes are on the crystal's structure and ground state.", "The gap in r²SCAN is typically 20 to 30% too narrow, by our tests."], "caution": "Some of these results are doubtful; see the notes after them.", "values": {"host_band_gap_eV": 4.77, "stable_charges": [1, 0], "transition_levels": [{"charges": "+1/0", "above_valence_band_eV": 2.88, "below_conduction_band_eV": 1.89}]}, "structure": {"origin_choice": 2, "cell": {"a": 5.657, "c": 12.62}, "sites": [["K", "4a", 0, 0.25, 0.125], ["Tc", "4b", 0, 0.25, 0.625], ["O", "16f", 0.1198, 0.0314, 0.7024]], "relaxed_in": "r²SCAN", "starting_structure": "a calculated one from the Materials Project"}, "ground_state": {"method": "r²SCAN", "program": "our DFT code", "energy_above_hull_meV_per_atom": 0, "magnetic_order": "none"}, "notes_on_the_results": {"notes": ["VASP then ran HSE06 on three of the defect's structures and on the perfect cell, with the atoms held. Those are the states that were stable in r²SCAN or might become so, and the hybrid hasn't tested any other charge. The valence-band top is the perfect cell's highest level, moved by r²SCAN's step from its k-point to the true top, and the gap of 4.8 eV is HSE06's by our DFT code.", "As the Fermi level rises through the gap, the defect's charge goes from +1 to 0. (+1/0) lies 2.88 eV above the valence-band top and 1.89 eV below the conduction-band bottom. No negative state was found to be stable in the gap (though the crossing (0/−1) lies only 0.17 eV inside the conduction band).", "Counting from the valence-band top, the study from r²SCAN's energies, in the same gap, has (+1/0) at 3.01 eV.", "At a charge of +1, it has 1 Tc at 1.85 Å, where O had 1 Tc at 1.72 Å. At a charge of 0, with one unpaired electron and 70% of the atoms' spin on one Tc, it has 1 Tc at 1.91 Å and 2 K at 2.70 to 2.78 Å, where O had 1 Tc at 1.72 Å and 2 K at 2.78 to 2.85 Å, and lies 0.3 Å off the site.", "At a charge of −1, HSE06 leaves a force of 1.2 eV/Å, net of any in the perfect cell, on an atom of a localised state that misses being stable by 0.17 eV, so that state might gain up to some tenths of an eV by relaxing.", "HSE06 often makes so wide a gap too narrow, by a few tenths of an eV or, in the widest, by over 2 eV, so levels may lie further from one edge or both than is given, and one just inside the true gap may be missed.", "The remaining notes are on the crystal's structure and ground state.", "Learned potentials relaxed some other structures of this formula and put them higher, and DFT didn't calculate them, so one may still be lower."], "on_the_method": {"known_error": "Twenty donors' levels were 0.13 eV from measured ones on average, but the eight deeper than 0.1 eV were 0.3 off and the worst 1.2."}}, "run_times": {"this_property": ["Our DFT code, r²SCAN single point (12 atoms, 4×4×4 k-mesh): 7 s on 4 vCPUs (AMD EPYC).", "Our DFT code, HSE06 single point (12 atoms, 32 k-points): 39 s on 16 vCPUs (AMD EPYC).", "Our DFT code, r²SCAN single point with band energies (12 atoms, 5×5×5 k-mesh, bands at 4 k-points): 7 s on 4 vCPUs (AMD EPYC).", "Our DFT code, r²SCAN DFPT Γ-point phonons, permittivity and Born charges with their ground state (12 atoms, 4×4×4 k-mesh, further k-points of its own for the field's response): 20 s on 16 vCPUs (AMD EPYC).", "pydefect, finite-size charge corrections, 11 runs: 2 to 3 s each on 4 vCPUs, summing to 25 s.", "Its runs, timed or not, include those on the perfect crystal, and the semilocal search for the defect's structures."]}}